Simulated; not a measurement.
{"formula": "C6H15NO8", "space_group": "P2_1", "property": "surface energy and band edges", "of": {"face": "(1 0 1)", "termination": "H, with 2 H (out of C2H3O5) at 0.63 Å, CH at 1.03 Å, CH (out of CH2) at 1.17 Å, N at 1.47 Å, H (out of 3 H) at 1.65 Å, HO at 2.49 Å, H at 2.59 Å, O at 2.69 Å, 2 H (out of 3 H) at 2.98 Å, 2 H at 3.29 Å, H (out of CH2) at 3.45 Å, O at 3.71 Å, C2HO5 (out of C2H3O5) at 4.00 Å and C4H2 at 5.06 Å beneath it as cut"}, "method": {"name": "r²SCAN+rVV10 on a slab, with HSE06 for the band edges that are marked so", "program": "dft", "known_error": "In our tests on ten faces, ionisation energies were on average 0.4 eV off in HSE06 and 0.8 in r²SCAN, and up to 1.1 and 1.7 too low (MgO), and seven faces' affinities 0.3 and 0.4 eV off on average, and up to 0.9 and 1.2; the surface energy is untested."}, "notes": ["The band edges are the crystal's own, and leave out the face's states in the gap.", "Layers, chains or molecules can stay where the learned potential left them, with forces under the limit, so the outer atoms' moves are unsure.", "The cut isn't flat, but goes round some atoms.", "The cut breaks only hydrogen bonds, 6.9 H···O (1.76 to 2.03 Å) per nm², for the two new faces together.", "The slab is bare and stoichiometric. A learned potential (PET-OMat) chose its cut and starting positions, from which r²SCAN+rVV10 relaxed it, with its middle held. A reconstruction may have been missed.", "The remaining notes are on the crystal's structure and ground state.", "The gap in r²SCAN+rVV10 is typically 20 to 30% too narrow, by our tests."], "values": {"surface_energy_J_per_m2": 0.36, "ionisation_energy_eV": 5.2, "electron_affinity_eV": 0.16, "ionisation_energy_hse06_eV": 5.98, "electron_affinity_hse06_eV": -0.38, "filled_surface_states_above_valence_top_eV": 0.14, "tensile_surface_stress_averaged_over_directions_N_per_m": 0.0, "outer_atoms_move_out_from_slab_middle_A": {"H": -0.16}}, "structure": {"cell": {"a": 7.382, "b": 7.473, "c": 8.617, "beta": 92.51}, "sites": [["C", "2a", 0.1552, 0, 0.3379], ["C", "2a", 0.2048, 0.1892, 0.2868], ["C", "2a", 0.2917, 0.71, 0.4223], ["C", "2a", 0.2959, 0.6433, 0.9377], ["C", "2a", 0.334, 0.9024, 0.3793], ["C", "2a", 0.3259, 0.8352, 0.8891], ["H", "2a", 0.0552, 0.3545, 0.7391], ["H", "2a", 0.0133, 0.6359, 0.9548], ["H", "2a", 0.0755, 0.0111, 0.4417], ["H", "2a", 0.1252, 0.7165, 0.1127], ["H", "2a", 0.1277, 0.4953, 0.0768], ["H", "2a", 0.1889, 0.8223, 0.6884], ["H", "2a", 0.2457, 0.2467, 0.582], ["H", "2a", 0.2243, 0.116, 0.7263], ["H", "2a", 0.2849, 0.5557, 0.837], ["H", "2a", 0.3145, 0.4579, 0.3576], ["H", "2a", 0.3257, 0.9233, 0.9901], ["H", "2a", 0.3964, 0.9658, 0.4838], ["H", "2a", 0.4107, 0.6004, 0.0122], ["H", "2a", 0.4601, 0.8414, 0.8395], ["H", "2a", 0.4488, 0.3438, 0.7339], ["O", "2a", 0.0552, 0.9098, 0.2187], ["O", "2a", 0.1746, 0.2408, 0.1516], ["O", "2a", 0.189, 0.9002, 0.7809], ["O", "2a", 0.2081, 0.6739, 0.539], ["O", "2a", 0.2355, 0.2433, 0.6962], ["O", "2a", 0.2807, 0.283, 0.3958], ["O", "2a", 0.3485, 0.5922, 0.3251], ["O", "2a", 0.442, 0.9179, 0.2506], ["N", "2a", 0.1291, 0.6203, 0.0266]], "relaxed_in": "r²SCAN+rVV10", "starting_structure": "a measured one from the Crystallography Open Database", "slab": {"atoms": 180, "thickness_A": 16.4, "surface_cell": {"a": 7.47, "b": 11.59, "gamma": 90.0}}}, "ground_state": {"method": "r²SCAN+rVV10", "program": "dft", "energy_above_hull_meV_per_atom": 132, "magnetic_order": "none"}, "notes_on_the_results": {"notes": ["Another cut of this face gives 0.32 J/m².", "The remaining notes are on the crystal's structure and ground state.", "Its volume ends 5% smaller than in the measured structure from which it began. The calculation leaves out thermal and zero-point expansion."]}, "run_times": {"this_property": ["The learned potential PET-OMat, first guess at the structure, which DFT may not use (60 atoms): 20 s on 4 vCPUs (Intel Xeon).", "The learned potential PET-OMat, screening and relaxations of candidate slabs, 4 runs: from 8.8 min (at most 128 atoms, 1 face) to 24 min (at most 200 atoms, 6 faces) on 16 vCPUs (AMD EPYC), summing to 63 min.", "r²SCAN+rVV10 relaxation in a fixed cell, 8 runs (cell with vacuum): from 45 s (120 atoms, 6 k-points, 9 steps) to 3.2 min (180 atoms, 6 k-points, 13 steps) on 16 vCPUs, summing to 11 min.", "r²SCAN+rVV10 single point, 15 runs: from 6 s (60 atoms, 3×3×3 k-mesh) to 1.8 min (180 atoms, 9 k-points, cell with vacuum) on 16 vCPUs, summing to 7.7 min.", "r²SCAN+rVV10 single point with band energies, 6 runs: from 12 s (60 atoms, 12 k-points, bands at 1 k-point) to 2.2 min (180 atoms, 9 k-points, bands at 16 k-points, cell with vacuum) on 16 vCPUs, summing to 6.5 min.", "HSE06 single point with band energies (60 atoms, 12 k-points, bands at 3 k-points): 34 s on 16 vCPUs (AMD EPYC).", "HSE06 single point, 4 runs (120 atoms, 4 k-points, cell with vacuum): 47 s to 2.6 min each on 16 vCPUs, summing to 5.2 min.", "Together these used 25 vCPU-hours.", "These runs were for 4 cuts of its faces together."]}}